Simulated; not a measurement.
{"material": "amorphous Sb₄₂Se₃₅Te₂₃", "nominal_atomic_percent": {"Sb": 42.0, "Se": 35.0, "Te": 23.0}, "how_its_cells_were_made": "A learned potential (a NEP) cooled 6 melts of about 100 atoms (starting temperature 1200 K) at 0.7 to 2.1 K/ps, under 0.3 GPa, and another, PET-MAD, annealed them. VASP, in r²SCAN+rVV10 without spin, then relaxed each glass's atoms and volume at 0 K. The melts were cooled under a load, which was chosen to bring six trial glasses near their measured densities. So fast a quench leaves more disorder than a real glass has, and the composition may really crystallise or unmix.", "cell": "Number 6 of 6. One cell's values scatter about the glass's.", "atoms_in_the_cell": {"Sb": 42, "Se": 35, "Te": 23}, "structure": {"method": "A learned potential's quench, last relaxed in r²SCAN+rVV10 by our DFT code.", "cubic_cell_side_angstrom": 14.894, "positions_angstrom": {"Sb": [[10.53, 13.15, 14.82], [4.24, 1.12, 4.11], [5.68, 6.78, 1.04], [6.73, 12.82, 14.44], [8.56, 5.23, 12.63], [5.52, 5.44, 8.39], [1.35, 7.2, 4.63], [3.58, 13.78, 7.23], [0.45, 14.77, 13.16], [2.57, 12.21, 10.62], [0.06, 10.85, 4.99], [6.41, 8.36, 3.39], [10.48, 3.09, 6.37], [3.81, 8.2, 11.37], [9.77, 5.31, 1.55], [4.74, 10.01, 7.73], [1.91, 7.16, 14.72], [14.03, 4.29, 6.16], [9.49, 1.36, 11.25], [5.67, 2.28, 11.41], [13.77, 11.14, 12.05], [0.45, 8.62, 8.75], [8.6, 12.51, 9.74], [8.73, 9.95, 2.33], [7.28, 0.7, 6.4], [7.45, 9.03, 12.34], [0.88, 1.26, 9.32], [5.79, 12.15, 4.09], [0.84, 2.04, 5.38], [12.15, 13.6, 8.57], [2.91, 2.81, 14.89], [7.36, 6.23, 5.11], [11.84, 12.72, 3.73], [13.39, 2.5, 0.35], [1.04, 4.34, 11.75], [11.16, 1.47, 8.75], [2.05, 11.07, 14.46], [9.95, 1.54, 2.61], [8.83, 6.7, 9.17], [12.08, 8.08, 10.51], [7.08, 1.98, 0.17], [9.8, 9.18, 6.22]], "Se": [[6.11, 6.91, 11.34], [13.16, 1.33, 12.96], [6.75, 0.46, 3.84], [4.02, 8.78, 14.26], [7.87, 3.38, 10.44], [8.45, 13.66, 1.41], [9.99, 12.52, 7.55], [11.16, 3.79, 3.22], [14.36, 7.91, 6.41], [8.52, 11.32, 4.5], [4.55, 9.75, 4.61], [9.14, 9.11, 10.3], [10.61, 5.58, 10.98], [7.42, 8.25, 7.0], [0.44, 0.05, 7.06], [3.18, 13.0, 13.14], [12.42, 10.92, 5.57], [2.41, 11.17, 7.64], [7.52, 0.46, 13.0], [3.0, 5.75, 12.79], [5.8, 3.79, 13.65], [14.72, 14.06, 10.56], [13.33, 10.22, 9.23], [1.12, 9.7, 12.42], [14.86, 5.18, 3.77], [4.73, 1.42, 6.83], [11.91, 0.15, 1.62], [7.85, 0.12, 9.6], [7.93, 3.33, 6.53], [3.26, 13.65, 4.21], [2.42, 2.12, 12.38], [14.42, 6.76, 10.33], [3.67, 14.43, 9.86], [4.11, 3.79, 9.8], [8.73, 11.56, 13.33]], "Te": [[11.02, 13.19, 11.15], [14.47, 4.94, 14.07], [5.43, 11.07, 1.37], [11.51, 10.94, 1.49], [4.78, 5.14, 5.62], [10.23, 7.88, 3.73], [0.26, 9.09, 2.78], [8.89, 7.65, 14.39], [1.72, 3.99, 7.2], [11.08, 6.81, 7.5], [4.56, 0.63, 0.81], [14.57, 13.25, 3.48], [5.12, 10.79, 10.62], [14.23, 12.51, 14.61], [6.22, 12.57, 7.2], [7.14, 4.59, 2.43], [3.18, 5.82, 2.03], [10.11, 3.49, 14.26], [3.37, 7.28, 8.5], [12.12, 9.21, 13.17], [13.42, 2.99, 9.28], [10.4, 0.51, 5.24], [0.87, 1.2, 1.23]]}}, "density": {"method": "The volume that VASP's r²SCAN+rVV10 gave after the learned potential's quench.", "known_error": "It was about 4% under the measured density in 32 chalcogenide glasses and films.", "g_per_cm3": 5.43}, "thermal_conductivity": {"method": "Calculated by the harmonic theory of Allen and Feldman, in r²SCAN+rVV10 without spin, by our plane-wave PAW DFT code. That relaxed the cell's atoms again at its volume, to 0.003 eV/Å, and found its force constants by perturbation theory, at 300 eV and Γ. They were interpolated to 4×4×4 wavevectors, with the long-ranged forces of the Born charges. A mode's diffusivity sums its couplings to the others by the heat flux, and we gave that sum's delta function a Gaussian's standard deviation of 0.31 meV, which is four spacings of the lower half of the modes. The modes have Bose–Einstein statistics, and the structure is frozen at every temperature. Anharmonicity, the long free paths of sound waves, any electrons' heat and a film's interfaces are left out.", "known_error": "It usually reads low, and it failed its check on changes. For about 35 chalcogenide glasses and films at room temperature, it gave a median of about 0.75 of the measured value, and 0.6 to 1.15 for eight in ten. Most bulk selenides read about 0.7, as did Ge₂Sb₂Te₅, the best-measured film, while one laboratory's films and two Te-rich glasses mostly read high. It followed the changes among bulk Ge–Ga–Se glasses, but among like tellurides it did worse than assuming none. Other temperatures are unchecked, and many such glasses soften or crystallise below 600 K.", "at_300_k_w_per_m_k": 0.165, "along_x_y_and_z_at_300_k_w_per_m_k": [0.15, 0.173, 0.172], "by_temperature_w_per_m_k": {"100 K": 0.149, "150 K": 0.158, "200 K": 0.162, "250 K": 0.164, "300 K": 0.165, "400 K": 0.166, "500 K": 0.166, "600 K": 0.167}}, "dielectric_response": {"method": "Perturbation theory in r²SCAN+rVV10 by our DFT code, on one shifted k-point, with the ions' part from the harmonic modes at Γ. One soft mode can dominate that part in a cell.", "known_error": "These weren't checked against measurements, and defect levels in a quenched cell's gap can inflate them. In 99 chalcogenide cells the electronic constant was a median 6% above that of a method in VASP, and the static one 9%. In this cell, the program warned that the k-points may be too few for this response.", "electronic_dielectric_constant": 14.1, "static_dielectric_constant": 40.6, "mean_born_charges_e": {"Sb": 3.34, "Se": -2.63, "Te": -2.09}}, "notes_on_the_results": {"remarks": ["1 of the 6 melts showed Bragg peaks at first, and ended amorphous only when cooled again, faster."]}, "run_times": ["r²SCAN+rVV10 relaxation, perturbation theory with a field and Allen–Feldman sums in our DFT code (100 atoms): 2,849 s on 16 vCPUs (AMD EPYC)."]}